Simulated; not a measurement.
{"step": "MoO(OH)* → MoO* + OH*", "face": "hexagonal MoSi₂(10-11)", "about": "Part of a network of reactions for the thermal atomic layer deposition of MoSi2 on itself. The slab was cut from the crystal at rev-vdW-DF2's lattice (a = 4.612, c = 6.600 Å), and is 6.8 Å thick, with its lowest 45% of atoms held and Si outermost. In rev-vdW-DF2 it had the lowest surface energy, by only 0.7%, of 24 endings of 6 low-index faces that aren't polar, each in its smallest cell, at chemical potentials midway between those of the film's equilibria with its two neighbouring solids. In rev-vdW-DF2's tests of this slab with Cl, CO and an adatom, a finer k-mesh than the energies' moved an energy of adsorption by up to 0.02 eV (1.5%), a wider cell (where the site was the same) by 0.02 eV (1.3%), and more held layers by 0.03 eV (2.0%), where the percentages are of those energies' mean size. The solid MoSi2 of a cycle's reactions is the usual form, against which this one's static energy is +0.028 eV an atom in rev-vdW-DF2. The film is taken to be this form of the crystal, though it may grow in another, or be amorphous.", "method": "Plane-wave PAW DFT in our DFT code. rev-vdW-DF2 made the structures and vibrations, from starts that learned potentials proposed, and r²SCAN+rVV10, optB88-vdW and RPBE are single points on those structures. optB88-vdW is close kin to rev-vdW-DF2, so their agreement shows little, and RPBE has no dispersion, so it binds large fragments too weakly. A star marks what is adsorbed. Each fragment is alone in its cell on a clean face, where a film that grows is crowded and rough. Energies are electronic, with no zero-point energy unless they say so. The slab is Mo18Si42, with its lowest 27 atoms held, in a cell of 1.07 nm² by 22.5 Å, with a dipole correction. Its k-mesh is 2×2 shifted for structures and 3×3 for energies, which are extrapolated from a Gaussian smearing of 0.2 eV. Each energy had a search for lower electronic states. rev-vdW-DF2's also tested for a magnet, and the other methods have spin only where it found one. Wavenumbers are with the slab held still, so by the reduced mass the stretch of a bond to one of its atoms is too low, by up to about half where that atom is much the lighter. Reactants and products are each at their lowest found, and apart, from runs that aren't among those timed here. Atoms count as bonded within 1.22 times the sum of their covalent radii plus 0.1 Å, and hollows of different stacking aren't told apart.", "search": "The learned potential PET-MAD began 18 scans and 40 guesses with the bonds half made, and refined the lowest, which it also tried at 24 other places. Another learned potential climbed from 32 copies of the lowest tops. A second search began from a low pose of MoO(OH)* that DFT had relaxed, and DFT also tried pulling that apart. DFT tried 2 of the lowest paths, and a lower one may exist. Moves between sites and conformers are taken to be faster than the step. One calculator jumped between all these structures, which is the likely cause of any warning on its trajectory's energy.", "known_errors": ["Against 15 barriers of small molecules on Ru, Rh, Ir and NiAl, derived from measurements (three are those of functionals that match molecular beams, one of them RPBE), the mean absolute error was 0.41 eV (46% of the mean size) in rev-vdW-DF2, 0.50 (55%) in r²SCAN+rVV10, 0.35 (39%) in optB88-vdW and 0.16 (18%) in RPBE. On average rev-vdW-DF2 put the 7 from the gas 0.56 eV (77%) too low, the 5 splittings on the surface 0.29 eV (31%) too low and the 3 recombinations 0.28 eV (22%) too high. In rev-vdW-DF2, 29 differences between them of over 0.2 eV (0.87 on average) were 58% off, and 86% had the right sign. So rev-vdW-DF2 missed our pass mark (0.2 eV and 25%, with differences under 50% off and 85% right in sign). RPBE met it. Trends between faces are barely tested. No measured case had a halogen, a precursor or a large ligand, or was on Mo or a silicide.", "In all 26 whole reactions that were checked against tabulated enthalpies (of metal halides, carbonyls and RuO₄), all four methods put the way from the gaseous precursor to the film too far uphill, by a mean 1.6 to 1.9 eV a molecule (47% to 57% of the mean size). Their spread doesn't show this error, and how it's shared among the steps is unknown.", "A random 162 steps were searched again on PET-MAD alone, about three times as hard and from another seed. In rev-vdW-DF2 its top was over 0.1 eV lower (about 14% of a typical barrier) in 24, and that much higher in 11. Only 10 of the lower ones were converged saddles that lead to the products, and those were at most 0.5 eV lower.", "As a test of the program alone, VASP made r²SCAN+rVV10 single points on the same structures for 1099 steps of smaller fragments without spin. Its barriers differed from our DFT code's by a mean 0.004 eV (0.6% of their mean size), and by at most 0.03."], "outcome": "The top is a saddle that was converged on DFT's forces, with a negative curvature along its mode. DFT relaxations from its two sides gave the structures before and after it. Those could stop at 0.05 eV/Å, so either may be a shelf and no true minimum.", "top_above_the_reactants_eV": {"rev-vdW-DF2": 1.08, "r²SCAN+rVV10": 1.09, "optB88-vdW": 1.1, "RPBE": 0.96, "range": "0.14 eV, 13% of their mean size (0.02 eV without RPBE)"}, "reaction_energy_eV": {"rev-vdW-DF2": 0.26, "r²SCAN+rVV10": 0.24, "optB88-vdW": 0.24, "RPBE": 0.26, "range": "0.02 eV, 8% of their mean size (0.02 eV without RPBE)", "signs": "agree"}, "rates": {"about": "By transition-state theory, at kT/h over the highest in free energy of the top and the two sides, with no tunnelling, diffusion or count of equivalent paths. Where two fragments meet, a constant is per site, and is to be multiplied by both coverages. The adsorbate's atoms vibrate harmonically on a rigid slab, with imaginary modes and those under 50 cm⁻¹ raised to that, which understates the entropy of what is loosely bound.", "°C": [200, 300, 400], "forward": {"rev-vdW-DF2_zero_point_change_to_the_top_eV": -0.03, "rev-vdW-DF2_prefactor_over_the_top_at_300_°C_per_s": "1.6e+13", "log10_rate_constant_per_s": {"rev-vdW-DF2": [2.0, 4.0, 5.4], "r²SCAN+rVV10": [1.9, 3.9, 5.3], "optB88-vdW": [1.8, 3.8, 5.2], "RPBE": [3.2, 5.0, 6.2], "range": [1.4, 1.2, 1.0], "range_without_RPBE": [0.2, 0.2, 0.2]}}, "backward": {"rev-vdW-DF2_zero_point_change_to_the_top_eV": -0.03, "rev-vdW-DF2_prefactor_over_the_top_at_300_°C_per_s": "1.2e+13", "log10_rate_constant_per_s": {"rev-vdW-DF2": [4.6, 6.1, 7.2], "r²SCAN+rVV10": [4.3, 5.8, 7.0], "optB88-vdW": [4.1, 5.7, 6.9], "RPBE": [5.8, 7.1, 8.1], "range": [1.7, 1.4, 1.2], "range_without_RPBE": [0.5, 0.4, 0.3]}}}, "in_rev-vdW-DF2": {"apart": {"MoO(OH)*": "Mo to 2 Mo and 3 Si; O to 1 Si; O to 1 Mo and 1 Si", "MoO*": "Mo to 2 Mo and 3 Si; O to 1 Mo and 1 Si", "OH*": "O to 1 Mo and 1 Si"}, "along_the_path": {"before": {"eV_against_the_top_on_the_structures_mesh": -0.48, "parting_Mo1–O2_Å": 2.15, "bonded": "Mo to 2 Mo and 3 Si; O to 1 Si; O to 1 Mo and 1 Si"}, "top": {"eV_against_the_top_on_the_structures_mesh": 0.0, "parting_Mo1–O2_Å": 2.96, "bonded": "Mo to 2 Mo and 3 Si; O to 1 Si; O to 1 Mo and 1 Si"}, "after": {"eV_against_the_top_on_the_structures_mesh": -0.55, "parting_Mo1–O2_Å": 3.95, "bonded": "Mo to 2 Mo and 3 Si; O to 2 Si; O to 1 Mo and 1 Si"}}, "at_the_top": {"bonds_to_the_slab_Å": {"Mo1–Mo(s)": [2.38, 2.71], "Mo1–Si(s)": [2.48, 2.7, 2.75], "O2–Si(s)": [1.7], "O4–Si(s)": [1.71], "O4–Mo(s)": [2.22]}, "own_bonds_Å": {"O2–H3": 0.97, "Mo1–O4": 2.02}, "bader_charge_e": -1.57, "bader_charges_e": {"Mo1": 0.6, "O2": -1.37, "H3": 0.57, "O4": -1.36}, "work_function_eV": {"clean": 5.07, "with_it": 4.39}, "d_band_centre_of_the_bonded_atoms_when_clean_eV": -0.19, "largest_move_of_a_slab_atom_Å": 0.49, "wavenumbers_cm-1": "135i 133 136 157 210 308 311 373 579 613 781 3651", "structure_Å": "Mo1 0.00 0.00 0.47; O2 2.27 -1.58 1.54; H3 2.84 -1.18 2.22; O4 -1.79 0.92 0.58; Mo(s) 0.51 -0.87 -1.69; Mo(s) -0.88 2.01 -1.13; Si(s) 1.70 1.63 -0.29; Si(s) -1.58 -2.10 -0.36; Si(s) 2.48 -0.95 -0.02; Si(s) -3.37 0.47 0.10"}}, "run_times": ["a search for a fragment's poses with the learned potential PET-MAD (64 atoms): 716 s on 16 vCPUs (Intel Xeon).", "a search for a step's saddles with the learned potential PET-MAD, 2 runs (64 atoms): 1,032 to 1,489 s each on 16 vCPUs (AMD EPYC).", "rev-vdW-DF2 search for a saddle and its ends in our DFT code, with the learned potential PET-MAD choosing the steps, 3 runs (64 atoms): 340 to 1,865 s each on 16 vCPUs (AMD EPYC, Intel Xeon).", "rev-vdW-DF2 relaxation of a slab in our DFT code (60 atoms): 35 s on 16 vCPUs (Intel Xeon).", "rev-vdW-DF2 single point on a slab in our DFT code, with a search for lower electronic states, 3 runs (60 to 64 atoms): 17 to 202 s each on 16 vCPUs (AMD EPYC, Intel Xeon).", "r²SCAN+rVV10 single point on a slab in our DFT code, with a search for lower electronic states, 2 runs (60 to 64 atoms): 57 to 61 s each on 16 vCPUs (AMD EPYC).", "optB88-vdW single point on a slab in our DFT code, with a search for lower electronic states, 2 runs (60 to 64 atoms): 25 to 101 s each on 16 vCPUs (AMD EPYC, Intel Xeon).", "RPBE single point on a slab in our DFT code, with a search for lower electronic states, 2 runs (60 to 64 atoms): 29 to 34 s each on 16 vCPUs (Intel Xeon).", "searches for saddles and their ends with a learned potential, and not DFT (64 atoms): 31 s on one shared H100.", "rev-vdW-DF2 force constants of an adsorbate by finite differences in our DFT code (64 atoms): 387 s on 16 vCPUs (Intel Xeon)."]}